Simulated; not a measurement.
{"formula": "CsMgH3", "space_group": "R-3m", "property": "spin–orbit splittings at the band edges", "method": {"name": "r²SCAN with spin–orbit coupling", "program": "dft", "known_error": "In our tests on 11 semiconductors with no atom heavier than tellurium, r²SCAN's split-off energies were typically 5% under the measured ones (in Carrier and Wei, arXiv:cond-mat/0403409), while its gaps are usually too narrow, and its spin splittings have had only one test against measurement (Sakano et al., arXiv:1205.3005)."}, "notes": ["The bands, and so the gap, were made self-consistent with spin–orbit coupling, with no atom moved.", "The crystal has an inversion, which with time reversal keeps every level twofold, so no band's spins are split.", "Coordinates of k are in the reciprocal axes of the conventional cell.", "The remaining notes are on the crystal's structure and ground state.", "The measured crystal that matches it was made under high pressure, and may be only metastable at normal pressure.", "The gap in r²SCAN is typically 20 to 30% too narrow, by our tests."], "values": {"r²SCAN_gap_without_the_coupling_eV": 3.28, "r²SCAN_gap_with_the_coupling_eV": 3.28, "valence_top_at": "zone-boundary point k = (0.5, 0, 0.5)", "conduction_bottom_at": "zone-boundary point k = (0, 0, 1.5)", "valence_spin_splitting_meV": 0, "valence_spin_splitting_coefficient_α_eV_Å": 0, "conduction_spin_splitting_meV": 0, "conduction_spin_splitting_coefficient_α_eV_Å": 0}, "structure": {"cell": {"a": 6.232, "c": 22.249}, "sites": [["Cs", "3a", 0, 0, 0], ["Cs", "6c", 0, 0, 0.2132], ["Mg", "3b", 0, 0, 0.5], ["Mg", "6c", 0, 0, 0.3791], ["H", "9e", 0.5, 0, 0], ["H", "18h", 0.1362, 0.8638, 0.5591]], "relaxed_in": "r²SCAN", "starting_structure": "a measured one, of the deuterated compound, from the Crystallography Open Database"}, "ground_state": {"method": "r²SCAN", "program": "dft", "energy_above_hull_meV_per_atom": 0, "magnetic_order": "none"}, "notes_on_the_results": {"notes": ["Without the coupling, neither edge is a threefold level that lies clear of the other bands, so no split-off energy is given."]}, "run_times": {"this_property": ["r²SCAN+SOC single point with band energies (15 atoms, 49 k-points, with a search for the band edges over many further k-points): 6 s on 16 vCPUs (AMD EPYC)."]}}